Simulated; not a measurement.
{"formula": "BaSrGa2Ge2", "space_group": "P6_3/mmc", "property": "optical response and colour of a metal", "method": {"name": "r²SCAN", "program": "our DFT code", "known_error": "In our tests on 21 metals, its reflectance near 633 nm missed the measured one by 4 percentage points in the median, but by 19 to 28 in copper, TiN and AuAl₂, and in an earlier test by 38 in VN."}, "notes": ["The spectrum is that of independent particles, without local fields or spin–orbit coupling. The free electrons' damping isn't calculated, but taken as 0.1 eV. The transitions between bands are smeared by 0.1 eV, and their lifetimes, which would smooth peaks and dips, are left out.", "A reflectance is a flat surface's at normal incidence, and the colour is that of its mirror reflection in daylight. They and ε are means over polarisations. The film is free-standing and has that mean ε, and the sunlight is AM1.5G. The sphere is far smaller than the wavelength, and a value for a range is a mean over photon energy. The dip is the lowest clear local minimum from 390 to 750 nm, and its place is only rough.", "The lowest plasmon is taken as the first energy at which ε₁ rises through zero with an ε₂ under 2, or under 5 if that zero is sharp. The strongest peak of energy loss can lie far higher. Over 8 eV ε₁ often grazes zero, so the plasmon can be many eV wide, and another zero could have counted. Its energy hasn't been tested against measurement."], "values": {"unscreened_plasma_energy_of_free_electrons_eV": 2.89, "least_unscreened_plasma_energy_over_polarisations_eV": 2.81, "polarisation_of_plasmon_and_onset": "none, as they are those of the mean ε", "lowest_plasmon_eV": 11.81, "interband_onset_eV": null, "reflectance_percent": {"450 nm": 39, "550 nm": 44, "633 nm": 41, "650 nm": 40}, "permittivity_at_633_nm": {"ε1": 10, "ε2": 13}, "dip_in_reflectance": {"wavelength_nm": 470, "reflectance_percent": 37}, "interband_ε2": {"0.5 eV": 15, "0.75 eV": 22, "1 eV": 14, "1.25 eV": 11, "1.5 eV": 11, "2 eV": 14, "3 eV": 14, "5 eV": 6.4}, "colour_CIELAB": {"L*": 71, "a*": -2, "b*": 5, "C*": 5}, "sunlight_absorbed_by_an_opaque_piece_percent": 55, "daylight_through_a_10_nm_film_percent": 27, "width_of_hyperbolic_range_eV": 0.0, "absorption_of_a_small_sphere_in_water_um2_per_um3": {"400 to 700 nm": 13, "700 to 1350 nm": 8.0}, "mean_interband_ε2_from_800_to_2500_nm": 15}, "structure": {"cell": {"a": 4.294, "c": 19.78}, "sites": [["Ba", "2a", 0, 0, 0], ["Sr", "2b", 0, 0, 0.25], ["Ga", "4f", "1/3", "2/3", 0.1455], ["Ge", "4f", "1/3", "2/3", 0.6191]], "relaxed_in": "r²SCAN", "starting_structure": "a calculated one from the Open Quantum Materials Database"}, "ground_state": {"method": "r²SCAN", "program": "our DFT code", "energy_above_hull_meV_per_atom": 3, "magnetic_order": "none"}, "repeats": [{"of": "a metal's optical spectrum", "report": ["Where the record gives no value, any figure that this repeat has for it isn't a value either.", "Optical spectrum by independent particles, in VASP with r²SCAN, on the structure that r²SCAN relaxed in our DFT code, without local fields or spin–orbit coupling. It takes from our DFT code what the highest bands add to ε₁. The free electrons' damping isn't calculated, but taken as 0.1 eV. VASP smears the transitions by 0.24 eV, against 0.1 in our DFT code, so more of the lowest ones' absorption can show at 0.5 eV.", "The free electrons' plasma energy is 2.70 eV (2.7 across c and 2.8 along c). The mean ε₁ first rises through zero at 0.53 eV, but with an ε₂ of 23 that is too damped to count as a plasmon. The lowest zero that is sharp, or has little loss, is the plasmon at 11.80 eV.", "The transitions between bands give a mean ε₂ of 18 at 0.5 eV, 16 at 1 eV, 14 at 2 eV, 14 at 3 eV and 7.0 at 5 eV. Up to 8 eV, it has peaks of 19 at 0.7 eV and 15 at 2.3 eV. It is already over 1 at 0.3 eV, the lowest energy that is looked at, so no onset is given. A clear window, in which it stays under 1 just above the plasmon, is looked for only where the plasmon lies under 5 eV.", "At 633 nm (1.96 eV) the mean ε is 8.9 + 13i, which carries no surface plasmon at this wavelength, so that the quality −ε₁/ε₂ counts as 0, and a flat surface reflects 41%, as a mean over polarisations. By axis, ε is 13 + 17i across c and 1.2 + 6.1i along c. By axis it reflects 46% across c and 31% along c, a contrast of 15 points.", "It reflects 40% at 450 nm, 41% at 550 nm and 41% at 650 nm, with a dip to 39% at 477 nm. In daylight that is a lightness L* of 70, with a* = 0 (red is positive and green negative) and b* = 1 (yellow is positive and blue negative), for a chroma of 1.", "An opaque piece absorbs 55% of sunlight (AM1.5G), and a free film 10 nm thick, with its ε averaged over directions, would pass 29% of daylight.", "A sphere of it in water, far smaller than the wavelength, has a cross-section for absorption, in μm² for each μm³, of 13 from 400 to 700 nm and 7.6 from 700 to 1350 nm, as means over photon energy. It has no strong, clear peak between 0.5 and 5 eV, but rises to 68 by 5 eV. The sphere's plasmon needs ε₁ near −3.5 and a small ε₂.", "From 800 to 2500 nm the transitions between bands give a mean ε₂ of 15. Within that range their ε₂ is 18 at 0.5 eV, 19 at 0.75 eV, 16 at 1 eV, 12 at 1.25 eV and 12 at 1.5 eV.", "From 3.29 eV to 5.66 eV, ε₁ is negative for one polarisation and positive for another, and that is the widest of several such stretches. But to count as hyperbolic it has to be larger in size than ε₂ in both, and no such range is 0.05 eV wide. Within that stretch it comes nearest at 4.33 eV, where ε is −5.2 + 9.6i across c and 5.1 + 9.4i along c.", "These values are from the mean of the spectra on several k-meshes, whose plasma energies are 2.7, 2.7 and 2.7 eV."]}], "notes_on_the_results": {"notes": ["The free electrons' plasma energy is 2.89 eV (2.8 across c and 3.0 along c). The mean ε₁ first rises through zero at 0.56 eV, but with an ε₂ of 20 that is too damped to count as a plasmon. The lowest zero that is sharp, or has little loss, is the plasmon at 11.81 eV.", "Up to 8 eV, the mean ε₂ of the transitions between bands has local peaks of 23 at 0.7 eV and 18 at 2.2 eV. It is already over 1 at 0.3 eV, the lowest energy that is looked at, so no onset is given. A clear window, in which it stays under 1 just above the plasmon, is looked for only where the plasmon lies under 5 eV.", "At 633 nm, by axis, ε is 15 + 16i across c and 1.8 + 6.8i along c. Depending on the polarisation, it reflects 46% across c and 31% along c, a contrast of 14 points by the unrounded values.", "Between 0.5 and 5 eV, a small sphere of it in water absorbs with its most prominent peak at 1.56 eV, where its cross-section for each volume is 12 μm² per μm³ and ε is −1.9 + 5.3i for the polarisation that absorbs most. By 5 eV that cross-section has risen further, to 73. The sphere's plasmon needs ε₁ near −3.5 and a small ε₂.", "From 3.22 eV to 4.66 eV, ε₁ is negative for one polarisation and positive for another, and that is the widest of several such stretches. But to count as hyperbolic it has to be larger in size than ε₂ in both, and no such range is 0.05 eV wide. Within that stretch it comes nearest at 4.20 eV, where ε is −5.5 + 9.9i across c and 5.1 + 8.8i along c."]}, "run_times": {"this_property": ["Our DFT code, r²SCAN single point with independent-particle optics (12 atoms, 300 k-points, 183 bands, k·p interpolation between the k-points): 3.6 min on 4 vCPUs (Intel Xeon)."]}}